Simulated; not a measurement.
{"formula": "SrWO4", "space_group": "I4_1/a", "property": "relaxed structure and ground state", "method": {"name": "PBE+U (U = 6.2 eV on W)", "program": "dft", "in_general": "The crystal is relaxed with density functional theory in a plane-wave PAW code, using PBE+U, with spin. That is PBE, a GGA functional, with Dudarev's U of 2.4 eV on V, 2.8 eV on Cr, 3.9 eV on Mn, 3.5 eV on Fe, 3.32 eV on Co, 6.2 eV on Ni, 4.38 eV on Mo and 6.2 eV on W. DFT starts from a learned potential's guess (PET-MAD or PET-OMat) where that lies near the starting structure, and from the starting structure too where the guess goes far. A few collinear magnetic orders are tried wherever a moment survives, and the relaxation keeps the starting symmetry unless such an order, or an order of the orbitals, lowers it. All this is at 0 K, for perfectly ordered crystals, without zero-point energy, spin–orbit coupling or long-range dispersion forces. Each U acts on the metal's d orbitals, made orthogonal to its neighbours' orbitals. The values are those that Wang et al. use (2021, Sci. Rep. 11, 15496), but we refitted V's, Cr's and Fe's to measured enthalpies, since theirs act on other orbitals and are too strong on these. With a U the d electrons can settle in several states, so the DFT code searches for the lowest within the cell. Where its orbitals have less symmetry than the crystal, the atoms are free to follow.", "caveats": ["The reference energies of O₂, F₂, Cl₂ and each metal with a U, and most values of U, were fitted to measured formation enthalpies, which may have included this crystal's."]}, "values": {"volume_Å3_per_atom": 15.22, "density_g_per_cm3": 6.1, "formation_energy_eV_per_atom": -2.787, "band_gap_eV": 4.56, "least_direct_gap_eV": 4.56, "magnetic_order": "none"}, "structure": {"origin_choice": 2, "cell": {"a": 5.498, "c": 12.082}, "sites": [["Sr", "4a", 0, 0.25, 0.125], ["W", "4b", 0, 0.25, 0.625], ["O", "16f", 0.1393, 0.0146, 0.7071]], "relaxed_in": "PBE+U (U = 6.2 eV on W)", "starting_structure": "a calculated one from the Materials Project", "before_relaxation": {"space_group": "I4_1/a", "origin_choice": 2, "cell": {"a": 5.44, "c": 11.94}, "sites": [["Sr", "4a", 0, 0.25, 0.125], ["W", "4b", 0, 0.25, 0.625], ["O", "16f", 0.1422, 0.0144, 0.708]]}}, "notes_on_the_results": {"notes": ["Relaxed SrWO₄: space group I4_1/a, 12 atoms in the primitive cell, 15.22 Å³ per atom, 6.10 g/cm³", "Neighbours: Sr has 8 O (4 at 2.61 and 4 at 2.65 Å) [SrO₈ triangular dodecahedron]. W has 4 O at 1.80 Å [WO₄ tetrahedron]. O has 1 W at 1.80 Å and 2 Sr at 2.61 and 2.65 Å. The shortest Sr–W distance is 3.89 Å.", "Formation energy: −2.787 eV per atom, from fcc Sr (space group Fm-3m), W's fitted energy and O₂'s fitted energy.", "Magnetism: no moments survive from a start with parallel spins.", "Occupations of the d shells' natural orbitals, out of 1 for each spin, with U = 6.2 eV on W: W, 0.38, 0.37 × 3, 0.36 in both spins.", "Band gap (PBE+U): 4.56 eV, direct, at Γ."]}, "run_times": {"this_calculation": ["PBE+U single point, 2 runs (12 atoms): 6 s (200 k-points) and 13 s (75 k-points, spin-polarised) on 4 vCPUs.", "PBE+U relaxation (12 atoms, 75 k-points, 6 steps): 8 s on 4 vCPUs (AMD EPYC).", "PBE+U single point with band energies, 2 runs (12 atoms, 200 k-points): 5 s (bands at 3 k-points) and 24 s (bands at 49 k-points) on 4 vCPUs.", "Together these used 3.7 vCPU-minutes."]}}